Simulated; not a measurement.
{"reaction": "[Mg(NiPr2)2]2 → 2 Mg(NiPr2)2", "what": "Splitting the dimer of bis(diisopropylamido)magnesium, in the gas", "ligands": {"NiPr2": "diisopropylamido"}, "about": "Each species is calculated as one uncharged molecule in vacuum, in its lowest form found, whatever its form in a real solid, liquid or vapour. Molecules are chosen to fill series, and some have never been made.", "series": ["Splitting the dimer of MgZ2, in the gas"], "method": {"program": "The DFT code, in Gaussian basis sets, with all electrons and scalar relativity (X2C).", "structures": "Shapes, conformers and spins were searched with the learned potential OrbMol-v2. The lowest few of each spin were then relaxed in PBE0-D3(BJ), which also gave the harmonic vibrations. That used x2c-TZVPPall on C and H, and the energies' basis on other atoms.", "energies": "Single points on those structures, each with a search for lower electronic states, in x2c-TZVPPall (quadruple zeta from K on) with added diffuse functions, and with no counterpoise correction. Open shells are unrestricted, and so is a singlet where that lowers it. Each species has the spin that is lowest in ωB97M-V, which is the main method. ωB97M(2) is a double hybrid.", "thermal_terms": "An ideal gas at 1 bar, of rigid rotors with PBE0-D3(BJ)'s unscaled harmonic vibrations. The entropy of modes under about 100 cm⁻¹ is damped by Grimme's formula. Only one conformer counts, so entropies and free energies of floppy molecules are rough. All the methods share these terms, and the spin–orbit shift.", "charges_and_bond_orders": "Intrinsic charges and spin populations come from the DFT code's own form of intrinsic atomic orbitals, and bond orders are Wiberg–Mayer indices in similar orbitals.", "spin_orbit_coupling": "Only degenerate radicals' first-order lowering is counted, from their PBE0 orbitals, or for a free atom from the DFT code's built-in PBE atom."}, "check_against_measurements": "This reaction counts as unchecked, as the check had too few cases like it. On 20 measured enthalpies of splitting dimers (halides of Li, Na, K, Al, Ga, In, Sn and Fe, and Al2Me6), ωB97M-V is off by a mean of 5 kJ/mol (3.1%), and passes the marks that were set beforehand.", "check_of_the_search": "Of 139 random reactions that were searched again, with 2.5 times the effort and other random starts, 0 of 263 species and 2 of 32 saddles came out over 4 kJ/mol lower. The largest fall in a barrier was 41 kJ/mol (13%). The reaction enthalpies moved by a mean of 0.1 kJ/mol (0.04%). That leaves out 1 whose repeat hadn't ended.", "products_less_reactants": {"enthalpy_at_298_K_kJ_per_mol": {"ωB97M-V": 187.3, "PBE0-D3(BJ)": 185.8, "r²SCAN-D4": 169.1, "ωB97M(2)": 176.6}, "agreement": "The 4 values agree on its sign. They span 18 kJ/mol, or 10% of ωB97M-V's.", "its_parts_kJ_per_mol": {"ωB97M-V electronic energy": 200.1, "spin–orbit shift": 0.0, "PBE0-D3(BJ) zero-point energy": -17.1, "heating to 298 K": 4.3}, "PBE0-D3(BJ)_entropy_at_298_K_J_per_mol_K": 257, "ωB97M-V_Gibbs_energy_at_1_bar_kJ_per_mol": {"298 K": 111, "500 K": 61, "700 K": 14}, "D3(BJ)_dispersion's_part_of_PBE0's_value_kJ_per_mol": 85.4}, "ceilings_on_the_rate": {"method": "A rough ceiling, as no path was searched: the equilibrium constant, times the rate at which the two products would rejoin if every collision of hard spheres 5 Å across did so, and at most kT/h. A barrier to rejoining, a change of spin or the need to line up makes the real rate lower, perhaps by powers of ten. It's the forward rate alone, in the high-pressure limit, so a small molecule at a reactor's pressure can be far slower, and a surface far faster. The rates aren't checked against measurements, and an error of 10 kJ/mol changes one 8-fold at 300 °C. The methods share their entropies, whose error can be tenfold too, and isn't in the spread.", "200 °C": {"log10_of_the_rate_per_s": {"ωB97M-V": 1.8, "PBE0-D3(BJ)": 1.9, "r²SCAN-D4": 3.8, "ωB97M(2)": 2.9}, "spread_across_methods_in_powers_of_ten": 2.0, "in_ωB97M-V": {"set_by": "the products' parting", "ΔH_kJ_per_mol": 185, "log10_of_the_prefactor_of_exp(−ΔH/RT)_per_s": 22.2}}, "300 °C": {"log10_of_the_rate_per_s": {"ωB97M-V": 5.2, "PBE0-D3(BJ)": 5.3, "r²SCAN-D4": 6.9, "ωB97M(2)": 6.2}, "spread_across_methods_in_powers_of_ten": 1.7, "in_ωB97M-V": {"set_by": "the products' parting", "ΔH_kJ_per_mol": 184, "log10_of_the_prefactor_of_exp(−ΔH/RT)_per_s": 21.9}}, "400 °C": {"log10_of_the_rate_per_s": {"ωB97M-V": 7.6, "PBE0-D3(BJ)": 7.7, "r²SCAN-D4": 9.0, "ωB97M(2)": 8.4}, "spread_across_methods_in_powers_of_ten": 1.4, "in_ωB97M-V": {"set_by": "the products' parting", "ΔH_kJ_per_mol": 182, "log10_of_the_prefactor_of_exp(−ΔH/RT)_per_s": 21.7}}}, "species": [{"species": "[Mg(NiPr2)2]2", "name": "bis(diisopropylamido)magnesium dimer", "formula": "C24H56Mg2N4", "spin": "singlet", "starts_relaxed": {"by the learned potential": 112, "by DFT, until clearly higher": 2}, "in_PBE0-D3(BJ)": {"bonds_to_the_centre": [{"ligand": "NiPr2", "count": 2, "distances_Å": {"Mg–N": 1.96}, "bond_order": 0.35, "relaxed_force_constant_N_per_m": 202, "ligand's_intrinsic_charge_e": -0.78}, {"ligand": "NiPr2", "count": 2, "binds": "bridging", "distances_Å": {"Mg–N": [2.111, 2.115]}, "sum_of_those_bonds'_orders": 0.44, "ligand's_intrinsic_charge_e": -0.75}], "angles_degrees": {"N–Mg–N": [92, 132, 134]}, "distance_between_the_centres_Å": 2.91, "bond_order_between_the_centres": 0.0, "centre's_charge_e": {"intrinsic": 1.53, "Bader": 1.7}, "dipole_moment_D": 1.9, "highest_filled_level_eV": -4.84, "orbital_gap_eV": 4.53, "zero_point_energy_kJ_per_mol": 2045.4, "entropy_at_298_K_J_per_mol_K": 976, "strongest_harmonic_infrared_bands_[cm⁻¹,km/mol]": [[616, 179], [1225, 190], [3026, 183], [3104, 325], [3120, 259]], "atoms_Å": "Mg 0.000 0.000 0.000; C 0.162 0.132 -2.910; C 1.066 1.256 -2.432; C 0.589 2.575 -3.047; N 1.113 1.277 -0.986; C 2.214 2.070 -0.483; C 1.928 2.592 0.914; C 3.549 1.320 -0.500; H 0.068 0.114 -3.997; H 0.545 -0.843 -2.600; H -0.853 0.266 -2.516; H 2.068 1.052 -2.853; H 0.655 2.551 -4.139; H -0.450 2.766 -2.770; H 1.187 3.418 -2.700; H 2.349 2.960 -1.117; H 2.760 3.189 1.294; H 1.027 3.206 0.920; H 1.784 1.767 1.620; H 3.527 0.485 0.206; H 3.755 0.910 -1.490; H 4.384 1.972 -0.228; C 1.479 -1.015 2.385; C 1.020 -2.306 1.726; C 0.227 -3.152 2.715; N 0.283 -2.037 0.479; C 0.822 -2.822 -0.650; C 2.252 -2.444 -1.027; C 0.686 -4.330 -0.469; H 0.623 -0.381 2.645; H 2.021 -1.197 3.316; H 2.141 -0.457 1.720; H 1.927 -2.871 1.489; H -0.124 -4.073 2.250; H -0.645 -2.606 3.091; H 0.825 -3.418 3.590; H 0.206 -2.563 -1.520; H 2.967 -2.729 -0.252; H 2.341 -1.367 -1.185; H 2.552 -2.955 -1.944; H -0.348 -4.606 -0.248; H 0.996 -4.855 -1.375; H 1.315 -4.692 0.348; Mg -1.821 -2.180 0.632; C -4.552 -4.677 -1.416; C -3.142 -4.235 -1.024; C -2.677 -3.198 -2.033; N -3.038 -3.689 0.313; C -3.587 -4.541 1.342; C -2.814 -5.846 1.538; C -3.672 -3.784 2.654; H -4.580 -4.971 -2.469; H -4.896 -5.530 -0.832; H -5.258 -3.855 -1.267; H -2.490 -5.120 -1.157; H -2.601 -3.619 -3.038; H -3.376 -2.360 -2.070; H -1.679 -2.812 -1.792; H -4.622 -4.822 1.093; H -3.290 -6.486 2.286; H -2.751 -6.414 0.608; H -1.792 -5.637 1.869; H -2.679 -3.466 2.991; H -4.305 -2.900 2.543; H -4.091 -4.403 3.449; C -2.510 -0.207 2.924; C -2.428 0.677 1.692; C -1.486 1.846 1.955; N -2.058 -0.096 0.492; C -2.945 0.212 -0.650; C -4.382 -0.261 -0.440; C -2.922 1.676 -1.076; H -1.542 -0.672 3.136; H -2.784 0.363 3.815; H -3.254 -0.995 2.794; H -3.427 1.100 1.547; H -1.381 2.480 1.075; H -0.487 1.491 2.233; H -1.834 2.465 2.786; H -2.555 -0.365 -1.498; H -4.880 0.304 0.351; H -4.411 -1.321 -0.173; H -4.968 -0.120 -1.352; H -1.899 2.026 -1.232; H -3.478 1.813 -2.005; H -3.385 2.317 -0.322"}}, {"species": "Mg(NiPr2)2", "name": "bis(diisopropylamido)magnesium", "formula": "C12H28MgN2", "spin": "singlet", "starts_relaxed": {"by the learned potential": 48, "by DFT, until clearly higher": 2}, "in_PBE0-D3(BJ)": {"bonds_to_the_centre": [{"ligand": "NiPr2", "count": 2, "distances_Å": {"Mg–N": 1.913}, "bond_order": 0.39, "relaxed_force_constant_N_per_m": 247, "ligand's_intrinsic_charge_e": -0.79}], "angles_degrees": {"N–Mg–N": [180]}, "centre's_charge_e": {"intrinsic": 1.57, "Bader": 1.68}, "dipole_moment_D": 0.0, "highest_filled_level_eV": -5.32, "orbital_gap_eV": 4.96, "zero_point_energy_kJ_per_mol": 1014.2, "entropy_at_298_K_J_per_mol_K": 616, "strongest_harmonic_infrared_bands_[cm⁻¹,km/mol]": [[1228, 318], [2935, 214], [2997, 187], [3065, 116], [3121, 294]], "atoms_Å": "Mg 0.000 0.000 0.000; C -2.976 1.448 -2.242; C -1.766 1.871 -1.412; C -0.506 1.791 -2.259; N -1.569 1.070 -0.229; C -2.605 1.109 0.772; C -2.799 2.489 1.396; C -2.262 0.098 1.854; H -2.863 0.409 -2.564; H -3.900 1.522 -1.667; H -3.088 2.078 -3.128; H -1.904 2.935 -1.151; H 0.365 2.154 -1.702; H -0.321 0.753 -2.571; H -0.581 2.385 -3.171; H -3.576 0.803 0.348; H -3.073 3.232 0.646; H -3.590 2.474 2.150; H -1.871 2.819 1.871; H -3.013 0.066 2.645; H -1.308 0.359 2.333; H -2.184 -0.912 1.436; C 1.835 -3.400 1.051; C 1.587 -2.466 -0.131; C 0.258 -2.806 -0.787; N 1.569 -1.071 0.230; C 2.784 -0.515 0.773; C 3.960 -0.553 -0.200; C 2.509 0.919 1.192; H 1.834 -4.446 0.735; H 1.056 -3.263 1.806; H 2.798 -3.200 1.523; H 2.371 -2.671 -0.880; H 0.208 -3.848 -1.105; H -0.568 -2.651 -0.079; H 0.087 -2.185 -1.673; H 3.095 -1.057 1.682; H 4.203 -1.576 -0.495; H 4.857 -0.118 0.247; H 3.714 0.008 -1.107; H 2.221 1.524 0.320; H 1.704 0.964 1.935; H 3.385 1.398 1.632"}}], "notes_on_the_results": {"remarks": ["The dimer is bridged by 2 NiPr2."]}, "run_times": ["search over shapes, conformers and spins, with the learned potential OrbMol-v2, 2 runs (43 to 86 atoms): 489 to 3,775 s each on 4 vCPUs (AMD EPYC).", "PBE0-D3(BJ) relaxations and vibrations, in the DFT code (86 atoms): 114 s on one H200.", "single points in four functionals, with PBE0's charges and bond orders, in the DFT code (86 atoms): 58 s on one H200.", "PBE0-D3(BJ) relaxations and vibrations, in the DFT code (43 atoms): 520 s on 16 vCPUs (AMD EPYC).", "single points in four functionals, with PBE0's charges and bond orders, in the DFT code (43 atoms): 493 s on 16 vCPUs (AMD EPYC)."]}